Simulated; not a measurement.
{"series": "BH2I* → BHI* + H*, on the clean faces of conductors", "what_changes": "the face", "about": "These values are gathered from the members' own records, and the series may have further members that aren't given here. A pair of members is compared in the methods that have both. The methods disagree on it if two put it in opposite orders, each by more than any stated margin, and it's otherwise too close to tell if one is within that margin. Signs are counted likewise. A percentage is null where the mean size is within the margin. Agreement between methods doesn't show that they're right.", "quantities": [{"quantity": "the barrier, as the rise from the reactants to the highest of them, the top and the products, in eV", "methods_and_checks": ["Plane-wave PAW DFT. rev-vdW-DF2 made the structures and vibrations, from starts that learned potentials proposed, and r²SCAN+rVV10, optB88-vdW and RPBE are single points on those structures. optB88-vdW is close kin to rev-vdW-DF2, so their agreement shows little, and RPBE has no dispersion, so it binds large fragments too weakly. A star marks what is adsorbed. Each fragment is alone in its cell on a clean face, where a film that grows is crowded and rough. Energies are electronic, with no zero-point energy unless they say so. Against 15 barriers of small molecules on Ru, Rh, Ir and NiAl, derived from measurements (three are those of functionals that match molecular beams, one of them RPBE), the mean absolute error was 0.41 eV (46% of the mean size) in rev-vdW-DF2, 0.50 (55%) in r²SCAN+rVV10, 0.35 (39%) in optB88-vdW and 0.16 (18%) in RPBE. On average rev-vdW-DF2 put the 7 from the gas 0.56 eV (77%) too low, the 5 splittings on the surface 0.29 eV (31%) too low and the 3 recombinations 0.28 eV (22%) too high. In rev-vdW-DF2, 29 differences between them of over 0.2 eV (0.87 on average) were 58% off, and 86% had the right sign. So rev-vdW-DF2 missed our pass mark (0.2 eV and 25%, with differences under 50% off and 85% right in sign). RPBE met it. Trends between faces are barely tested. No measured case had a halogen, a precursor or a large ligand, or was on Mo or a silicide."], "members": [{"member": "Mo(111)", "note": "On the lowest proposed path DFT couldn't converge this step's saddle, so the barrier is only an estimate, which may be too high or too low. Further bonds part past its top. ", "rev-vdW-DF2": 0.04, "r²SCAN+rVV10": 0.03, "optB88-vdW": 0.02, "RPBE": 0.02}, {"member": "Mo(321)", "rev-vdW-DF2": 0.65, "r²SCAN+rVV10": 0.66, "optB88-vdW": 0.68, "RPBE": 0.64}], "agreement": {"margin": 0.05, "all methods but RPBE": {"on_each_member's_sign": {"agree": 1, "disagree": 0, "too_close_to_tell": 1}, "on_each_pair's_order": {"agree": 1, "disagree": 0}}, "all methods": {"on_each_member's_sign": {"agree": 1, "disagree": 0, "too_close_to_tell": 1}, "on_each_pair's_order": {"agree": 1, "disagree": 0}}, "r²SCAN+rVV10 against rev-vdW-DF2": {"on_each_member's_sign": {"agree": 1, "disagree": 0, "too_close_to_tell": 1}, "on_each_pair's_order": {"agree": 1, "disagree": 0}, "mean_difference": 0.0, "mean_absolute_difference_as_percent_of_the_mean_size": 2.9, "mean_absolute_difference_in_changes_between_members_as_percent_of_their_mean_size": 3.3}, "optB88-vdW against rev-vdW-DF2": {"on_each_member's_sign": {"agree": 1, "disagree": 0, "too_close_to_tell": 1}, "on_each_pair's_order": {"agree": 1, "disagree": 0}, "mean_difference": 0.005, "mean_absolute_difference_as_percent_of_the_mean_size": 7.2, "mean_absolute_difference_in_changes_between_members_as_percent_of_their_mean_size": 8.2}, "RPBE against rev-vdW-DF2": {"on_each_member's_sign": {"agree": 1, "disagree": 0, "too_close_to_tell": 1}, "on_each_pair's_order": {"agree": 1, "disagree": 0}, "mean_difference": -0.015, "mean_absolute_difference_as_percent_of_the_mean_size": 4.3, "mean_absolute_difference_in_changes_between_members_as_percent_of_their_mean_size": 1.6}}}]}